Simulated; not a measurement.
{"film": "Ir", "face": "Ir(111)", "precursor": "Ir(CH2CHCH2)3", "co_reactants": ["NH3", "H2"], "about": "A calculated cycle of thermal atomic layer deposition (ALD), in growth on one face of the film itself, so it says nothing of nucleation on another material. Its values are calculated, and use a measurement only where they say so. The precursor and the process may never have been tried, and volatility wasn't calculated. * marks an adsorbed species, (g) a gas and (s) a solid. Formulas show which atoms are joined, and no multiple bonds.", "caveat": "In rev-vdW-DF2's tests of this slab with Cl, CO and an adatom, a finer k-mesh than the energies' moved an energy of adsorption by up to 0.02 eV (1.0%), a wider cell (where the site was the same) by 0.05 eV (2.3%), and more held layers by 0.06 eV (2.9%), where the percentages are of those energies' mean size.", "series": ["Thermal ALD on Ir(111) with NH3 and then H2, in which the metal's precursor changes", "Thermal ALD on Ir(111) from Ir(CH2CHCH2)3, in which the co-reactant changes", "Thermal ALD from Ir(CH2CHCH2)3 and NH3 and then H2, in which the film or its face changes"], "conditions": "Ir(CH2CHCH2)3 at 10 Pa for 2 s, then NH3 at 100 Pa for 10 s, then H2 at 100 Pa for 10 s, each followed by 5 s in vacuum.", "method": {"slab": "The slab was cut from the crystal at rev-vdW-DF2's lattice (a = 3.859 Å), and is 11.1 Å thick, with its lowest 67% of atoms held.", "dft": "Plane-wave PAW DFT in our DFT code. Each adsorbed fragment and each step was calculated alone on a slab about 11 to 14 Å wide. Learned potentials proposed poses and paths, and rev-vdW-DF2 gave the structures and the adsorbates' harmonic vibrations. r²SCAN+rVV10, optB88-vdW and RPBE are single points on those. optB88-vdW is close kin to rev-vdW-DF2, so their agreement shows little. RPBE has no dispersion, and can leave a molecule unbound on those structures, which acts as a false barrier to its landing, so its kinetics means little for bulky precursors.", "network": "The steps were listed by rule: the loss of each ligand, the scissions of small fragments, chosen transfers of H and of ligands, and the ways to volatile products. A step outside that list may be faster. A metal complex or silane that any of our cycles doses is taken only in the pose in which it lands, even where a step makes it on the face. Some have a form that is lower by 0.2 to about 2 eV, so such a step can be far too slow. A larger ligand breaks down only by the one or two routes that a rough search with the learned potential PET-MAD found easiest, and takes H in one order. That choice matters: for one Ru precursor, adding other cycles' carbon fragments cut the growth 7 to 600 times, and the precursor's own deposition thousands of times.", "rates": "Harmonic transition-state theory, on the adsorbates' own modes less a saddle's lowest, with those under 50 cm⁻¹ raised to that, and ideal gases with their full entropy. There's no tunnelling, and equivalent paths count once. Diffusion and a molecule's landing in its adsorbed state are assumed to have no barrier. An atom joins or leaves a solid, with no barrier, as a bare adatom. On a flat face a lone one usually lies well above the solid, so the last ligand may leave more easily at a real step or island. A metal atom can also do so with one of the face's O, as at a kink, and in a further run with one halogen. Either can give etching, which may or may not be real. Where DFT's layers of a compound film's own elements, or of Al or Zn, gather into islands, atoms also pass straight between those and the solids, which can speed etching as well as growth, though a step's values are a lone adatom's. Other atoms first have to leave theirs.", "simulation": "Our own mean-field rate equations, with 15 sites a nm² and nothing fitted to measurements, ran from the clean face for up to 100 cycles. Residues can go on building up for thousands, so even a growth that isn't marked as still changing may later fall, or stop. By-products never return, one with a metal, Si or B but no C or H leaves no faster than its vapour pressure in that functional allows (where it isn't also a reactant, and the calculated solids and 100 Pa of O2 can make it up; RPBE's is often many powers of ten above the others', and can give false etching), and the face keeps its structure. In a cycle, residues stay on top and block the face, and a solid that their chemical potentials favour is only noted. The precursor was also run by itself, on the steps that all its cycles on this face share, and once more with its metal's carbides, nitrides, oxides and phosphides free to grow and one atomic layer of the film within reach. Any carbon of its own can also become graphite, with no barrier, in a third such run, and in no other. In those three its own O, and its N except on a nitride, are crowded as its other fragments are. No other solid has a surface of its own, so the model can miss the growth of an oxide that ends a real window. The cycles ended sooner only where they repeated exactly, or were very slow to integrate. Any others are marked as still changing if their deposit varied by over 5% plus 0.005 atoms a nm² in the last 30, unless they swing. A swing's mean can depend on the time steps. Bare foreign adatoms that are under 1e-20 a site name no solid, unless the face also holds islands of them, or bare carbon chains.", "crowding": "A fragment's binding weakens as in DFT's layers of it, or of one with the same two or more atoms other than H, and steeply beyond the densest, which a small cell can make too sharp for a large ligand. Any other, and NH3, is raised by the layer's spreading pressure times its van der Waals footprint, and if it's volatile by at most its binding. Any attraction in DFT's layers is left out, unless single atoms gather into islands. A gas with a calculated vapour pressure counts as volatile above 1e-4 Pa, a sharp switch that can itself start or stop the growth. Only this cycle's own layers lend their curves, so another cycle on this face may crowd the same fragment differently. A molecule that may lie on top of the layer takes almost no room, so one that evaporates slowly can pile up past a layer. A metal complex's saddle is raised as its reactants are, and any other by the mean of its two sides. There are no hydrogen bonds between unlike species, so NH3 and H2O are hindered too much. In 5678 of our rev-vdW-DF2 calculations of a fragment or a saddle in a layer of another, made after this rule was chosen, the mean rise was 0.52 eV, and 0.80 eV by this rule, whose mean error was 0.50 eV (77% of the rises' mean size). 40% of those layers were of O, CO, Cl or F, and 75% on pure metals. A full layer can jam, since a step's products need their whole size in it, which can give a false lack of growth. Growth can be very sensitive to those sizes: making one residue 7% smaller cut one cycle's a hundredfold, and giving fragments that differ only in H their own sizes, in place of one, moved some onsets by over 200 K, in several functionals alike. The model also assumes that H crowds only H, that bare metal atoms crowd only each other, that a co-reactant's own O, N, halogen, Si, B, Al or Zn species crowd only each other (but for O beside a halide or oxide precursor), and that all the rest crowd each other. In DFT's layers those groups do crowd each other. The assumption stands in for a real layer's defects and for reactions on top of it, so the groups' amounts can add up to more than a real face holds. One further run has a single group. Where a layer was calculated in two cells, and its lone fragment binds more strongly in the wider one than in the narrower, that gain is left out, as is any smaller repulsion."}, "checks_against_measurements": ["This model missed our pass mark against published processes (70% of each outcome right, and temperatures within 50 K, better than guessing their median and 75% in order). So did an earlier version, whose cases guided its changes. It ran at its own doses, on flat faces, and is fitted to no case, but wasn't built blind to any. Growth counted, self-limited or not, at any temperature that the paper tried, unless one foreign solid stayed favoured. The figures are rev-vdW-DF2's. Its new cases are too few for a pass. Of 6 processes that grew the metal, it grew it in 3, but all of those are just old cases with one more dose. In 6 that grew an oxide or a nitride, it grew no metal, but nothing else either. For 7 precursors, its temperatures of decomposition were a mean 219 K from the published ones (42% of the absolute temperature; +162 K with its sign), or 120 K (23%; +40 K) if their carbon can become graphite, against 85 K for guessing their median. Many of the published ones are only upper bounds, and one is disputed. On the old cases, which are no test of the changes, it grew the metal in 19 of the 24 that did (RPBE in 4, and rev-vdW-DF2 in 2 if every adsorbate crowds every other), and wrongly in 3 of the 11 that didn't. It was off by 78 K (16%; +58 K) in 18 lowest reported temperatures of growth, against 47 K for guessing, and by 267 K (50%; +255 K) in 8 of decomposition, or 126 K (24%; +37 K) with graphite, against 86 K. Temperatures outside 50 to 650 °C count as those ends, and without graphite 9 of the 15 precursors didn't decompose below 650 °C. Most of the processes that grew the metal burn the ligands of Ru, Rh or Ir, and none confirms the model's growth from a chloride, or of a silicide or an aluminide.", "Against the tabulated enthalpies of 26 whole reactions of 12 precursors (halides, carbonyls and RuO₄), for each molecule of precursor, the mean absolute error was 1.57 eV (47% of the mean size) in rev-vdW-DF2, 1.59 (47%) in r²SCAN+rVV10, 1.94 (57%) in optB88-vdW and 1.76 (52%) in RPBE. Every one was too far uphill in every method, so the methods' spread doesn't show this error. VASP repeated three of them in all but RPBE, and was a further 0.05 to 0.36 eV uphill (2% to 13% of the error). In rev-vdW-DF2, 93 differences between them of over 0.3 eV (5.1 on average) were 15% off, and 95% had the right sign. So rev-vdW-DF2 missed our pass mark (0.5 eV and 15%). For 3 that burn two precursors' ligands, the mean absolute error was 5.53 eV (8.9% of the mean size) in rev-vdW-DF2, 4.46 (7.1%) in r²SCAN+rVV10, 5.67 (9.1%) in optB88-vdW and 4.88 (7.8%) in RPBE. So rev-vdW-DF2 missed our pass mark (the same).", "Against 15 barriers of small molecules on Ru, Rh, Ir and NiAl, derived from measurements (three are those of functionals that match molecular beams, one of them RPBE), the mean absolute error was 0.41 eV (46% of the mean size) in rev-vdW-DF2, 0.50 (55%) in r²SCAN+rVV10, 0.35 (39%) in optB88-vdW and 0.16 (18%) in RPBE. On average rev-vdW-DF2 put the 7 from the gas 0.56 eV (77%) too low, the 5 splittings on the surface 0.29 eV (31%) too low and the 3 recombinations 0.28 eV (22%) too high. In rev-vdW-DF2, 29 differences between them of over 0.2 eV (0.87 on average) were 58% off, and 86% had the right sign. So rev-vdW-DF2 missed our pass mark (0.2 eV and 25%, with differences under 50% off and 85% right in sign). RPBE met it. Trends between faces are barely tested. No measured case had a halogen, a precursor or a large ligand, or was on Mo or a silicide.", "Against 9 binding energies of H, O and small molecules on Ru, Rh and Ir, derived from measurements, the mean absolute error was 0.33 eV (29% of the mean size) in rev-vdW-DF2, 0.49 (43%) in r²SCAN+rVV10, 0.33 (29%) in optB88-vdW and 0.29 (25%) in RPBE. In rev-vdW-DF2, all of them were too strong. RPBE's error is mostly that of NH₃ and two alkanes, which it binds too weakly or not at all. In rev-vdW-DF2, 7 differences between them of over 0.2 eV (0.61 on average) were 25% off, and 100% had the right sign. So rev-vdW-DF2 missed our pass mark (0.2 eV and 25%, with differences under 50% off and 85% right in sign). Trends between faces are barely tested. No measured case had a halogen, a precursor or a large ligand, or was on Mo or a compound."], "this_network": {"fragments": 48, "steps": {"with a saddle": 71, "with an estimated top": 4}, "layers": 12}, "how_steps_are_given": "Each functional's list is the reaction energy and the barrier (electronic, in eV), and log10 of the rate constant per second at 200, 300 and 400 °C. All are for the bare face, and count from reactants that lie apart, so crowding changes them. A rate is the constant times each reactant's coverage, and a landing's is for one site at its dose's pressure. The bonds and the prefactor are rev-vdW-DF2's, and the prefactor goes with the electronic barrier at 300 °C. The lists of fastest steps rank only scissions, chosen transfers and desorption, and not additions or most other reverse steps, which may be faster.", "cycle": {"simulation": "rev-vdW-DF2's at 375 °C", "outcome": "self-limited growth", "its last cycle's balance for each Ir atom, to two figures, without traces but with side reactions, which an endless supply of gas can make huge": "Ir(CH2CHCH2)3(g) + 15 NH3(g) → Ir(s) + 0.47 C2H2(g) + 8.1 HCN(g) + 25 H2(g) + 3.4 N2(g)", "route": "One closed route along that cycle's net flows, for one unit of Ir. Others run beside it, so its net reaction needn't be the balance. On balance this route takes up no H2.", "net": {"reaction": "Ir(CH2CHCH2)3(g) + 9 NH3(g) → Ir(s) + 9 HCN(g) + 33/2 H2(g)", "electronic energy, and free energy at 200, 300 and 400 °C with each gas at 1 bar, in eV": {"rev-vdW-DF2": [18.14, 4.64, 2.6, 0.52], "r²SCAN+rVV10": [20.44, 6.95, 4.91, 2.82], "optB88-vdW": [17.18, 3.69, 1.65, -0.44], "RPBE": [17.05, 3.56, 1.52, -0.57]}, "agreement": "The functionals agree on the sign at 300 °C, where they differ by up to 3.39 eV, or 127% of its mean size.", "by_other_methods": {"about": "Enthalpy at 298 K, partly from measurement. The gases and the solid's free atoms are in each method, in Gaussians, with rev-vdW-DF2's vibrations. The atoms condense by their elements' measured enthalpies of sublimation (CRC Handbook, 2000), and a compound forms from its elements in rev-vdW-DF2. It has no spin–orbit coupling, whose lowering of a heavy atom would put deposition further downhill. No rate or simulation uses it. Against the tabulated enthalpies of 12 reductions of gaseous halides and oxides by H₂, the mean absolute error was 0.46 eV (20% of the mean size) in ωB97M-V, 0.55 (23%) in ωB97M(2) and 0.35 (15%) in CCSD(T). So ωB97M-V missed our pass mark (0.5 eV and 15%). On the 26 reactions by which the slabs' methods were checked, the mean absolute error was 0.72 eV (21% of the mean size) in ωB97M-V, 0.85 (25%) in ωB97M(2) and 0.32 (9.4%) in CCSD(T). On the 3 that burn ligands, the mean absolute error was 1.68 eV (2.7% of the mean size) in ωB97M-V, 1.68 (2.7%) in ωB97M(2) and 0.32 (2.1%) in CCSD(T) (on the 1 that gave a value). No scored case had Rh or Ir.", "enthalpy_at_25_°C_eV": {"CCSD(T)": 14.18, "ωB97M-V": 15.27, "ωB97M(2)": 15.23}}}, "doses": [{"dose": "Ir(CH2CHCH2)3", "sum": "Ir(CH2CHCH2)3(g) → Ir(s) + 3 CHCHC* + 9/2 H2(g)", "steps": [{"step": "Ir(CH2CHCH2)3(g) → Ir(CH2CHCH2)3*", "rev-vdW-DF2": [-1.47, 0.0, 3.7, 3.6, 3.6], "r²SCAN+rVV10": [-1.8, 0.0, 3.7, 3.6, 3.6], "optB88-vdW": [-1.54, 0.0, 3.7, 3.6, 3.6], "RPBE": [0.05, 0.05, -2.1, -1.9, -1.8]}, {"step": "Ir(CH2CHCH2)3* → Ir(CH2CHCH2)2* + CH2CHCH2*", "note": "Its top isn't a converged saddle, but is held where a learned potential's was.", "rev-vdW-DF2": [-3.04, 0.26, 10.5, 10.9, 11.2], "r²SCAN+rVV10": [-3.44, 0.1, 12.3, 12.3, 12.4], "optB88-vdW": [-2.91, 0.38, 9.3, 9.9, 10.3], "RPBE": [-2.09, 1.09, 1.7, 3.6, 5.0], "log10_prefactor": 13.2}, {"step": "Ir(CH2CHCH2)2* → Ir(CH2CHCH2)(CH2CHCH)* + H*", "rev-vdW-DF2": [-0.34, 0.4, 9.6, 10.1, 10.5], "r²SCAN+rVV10": [-0.47, 0.34, 10.3, 10.7, 11.0], "optB88-vdW": [-0.29, 0.51, 8.4, 9.2, 9.7], "RPBE": [-0.25, 0.5, 8.5, 9.2, 9.8], "bonds_at_the_saddle": "C–H 1.48 Å", "log10_prefactor": 13.7}, {"step": "Ir(CH2CHCH2)(CH2CHCH)* → Ir(CH2CHCH2)* + CH2CHCH*", "rev-vdW-DF2": [0.07, 0.47, 8.6, 9.5, 10.1], "r²SCAN+rVV10": [0.1, 0.56, 7.7, 8.7, 9.5], "optB88-vdW": [0.12, 0.48, 8.5, 9.4, 10.1], "RPBE": [-0.21, 0.3, 10.5, 11.1, 11.5], "bonds_at_the_saddle": "Ir–C 2.75 Å", "log10_prefactor": 13.7}, {"step": "Ir(CH2CHCH2)* → Ir(CH2CHCH)* + H*", "rev-vdW-DF2": [0.27, 0.88, 4.0, 5.5, 6.5], "r²SCAN+rVV10": [0.2, 0.84, 4.5, 5.8, 6.8], "optB88-vdW": [0.33, 0.98, 3.0, 4.6, 5.7], "RPBE": [0.59, 1.18, 0.8, 2.8, 4.2], "bonds_at_the_saddle": "C–H 1.45 Å", "log10_prefactor": 13.2}, {"step": "Ir(CH2CHCH)* → Ir* + CH2CHCH*", "rev-vdW-DF2": [0.17, 0.84, 3.4, 4.9, 6.0], "r²SCAN+rVV10": [0.16, 0.88, 3.0, 4.6, 5.7], "optB88-vdW": [0.22, 0.88, 3.0, 4.6, 5.7], "RPBE": [0.46, 1.17, 0.0, 2.1, 3.6], "bonds_at_the_saddle": "Ir–C 2.78 Å", "log10_prefactor": 12.3}, {"step": "CH2CHCH2* → CH2CCH2* + H*", "rev-vdW-DF2": [-0.05, 0.4, 9.6, 10.1, 10.5], "r²SCAN+rVV10": [-0.11, 0.35, 10.1, 10.6, 10.9], "optB88-vdW": [0.02, 0.51, 8.5, 9.2, 9.7], "RPBE": [0.02, 0.49, 8.7, 9.4, 9.8], "bonds_at_the_saddle": "C–H 1.49 Å", "log10_prefactor": 13.6}, {"step": "CH2CCH2* → CH2CCH* + H*", "rev-vdW-DF2": [-0.16, 0.41, 9.6, 10.2, 10.6], "r²SCAN+rVV10": [-0.2, 0.37, 10.0, 10.5, 10.8], "optB88-vdW": [-0.1, 0.5, 8.6, 9.3, 9.8], "RPBE": [-0.1, 0.47, 8.9, 9.6, 10.1], "bonds_at_the_saddle": "C–H 1.45 Å", "log10_prefactor": 13.7}, {"step": "CH2CHCH* → CH2CHC* + H*", "times": "2", "rev-vdW-DF2": [-0.2, 0.31, 10.7, 11.1, 11.4], "r²SCAN+rVV10": [-0.25, 0.27, 11.2, 11.5, 11.8], "optB88-vdW": [-0.16, 0.38, 10.0, 10.6, 11.0], "RPBE": [-0.17, 0.35, 10.4, 10.9, 11.2], "bonds_at_the_saddle": "C–H 1.50 Å", "log10_prefactor": 13.9}, {"step": "CH2CCH* → CH2C* + CH*", "rev-vdW-DF2": [-0.63, 0.81, 4.8, 6.3, 7.3], "r²SCAN+rVV10": [-0.77, 0.75, 5.4, 6.8, 7.7], "optB88-vdW": [-0.58, 0.85, 4.3, 5.9, 7.0], "RPBE": [-0.63, 0.81, 4.8, 6.3, 7.3], "bonds_at_the_saddle": "C–C 2.22 Å", "log10_prefactor": 13.4}, {"step": "CH2CHC* → CHCHC* + H*", "times": "2", "rev-vdW-DF2": [0.11, 0.71, 6.8, 7.9, 8.7], "r²SCAN+rVV10": [0.0, 0.63, 7.6, 8.6, 9.3], "optB88-vdW": [0.18, 0.81, 5.6, 7.0, 7.9], "RPBE": [0.2, 0.8, 5.8, 7.1, 8.0], "bonds_at_the_saddle": "C–H 1.46 Å", "log10_prefactor": 14.1}, {"step": "CH2C* → CHC* + H*", "rev-vdW-DF2": [0.66, 1.44, -0.1, 2.3, 4.0], "r²SCAN+rVV10": [0.58, 1.46, -0.4, 2.0, 3.8], "optB88-vdW": [0.72, 1.5, -0.8, 1.7, 3.5], "RPBE": [0.75, 1.55, -1.3, 1.3, 3.1], "bonds_at_the_saddle": "C–H 1.60 Å", "log10_prefactor": 14.9}, {"step": "CHC* + CH* → CHCHC*", "rev-vdW-DF2": [0.0, 1.27, -0.5, 1.8, 3.4], "r²SCAN+rVV10": [0.08, 1.4, -1.9, 0.7, 2.5], "optB88-vdW": [-0.05, 1.25, -0.3, 2.0, 3.6], "RPBE": [-0.01, 1.27, -0.6, 1.8, 3.4], "bonds_at_the_saddle": "C–C 2.00 Å", "log10_prefactor": 13.0}, {"step": "2 H* → H2*", "times": "9/2", "rev-vdW-DF2": [0.96, 1.01, 4.0, 6.0, 7.3], "r²SCAN+rVV10": [1.18, 1.19, 2.2, 4.4, 6.0], "optB88-vdW": [0.88, 0.95, 4.7, 6.5, 7.8], "RPBE": [0.77, 0.93, 4.9, 6.7, 7.9], "bonds_at_the_saddle": "H–H 0.76 Å", "log10_prefactor": 14.9}, {"step": "H2* → H2(g)", "times": "9/2", "rev-vdW-DF2": [0.05, 0.05, 11.1, 11.0, 11.0], "r²SCAN+rVV10": [0.06, 0.06, 11.0, 10.9, 10.9], "optB88-vdW": [0.06, 0.06, 11.0, 10.9, 10.9], "RPBE": [-0.02, 0.0, 11.8, 11.6, 11.5], "log10_prefactor": 11.4}, {"step": "Ir* → Ir(s)", "reaction_energy_eV": {"rev-vdW-DF2": -1.83, "r²SCAN+rVV10": -1.93, "optB88-vdW": -1.73, "RPBE": -1.72}}]}, {"dose": "NH3", "sum": "3 CHCHC* + 9 NH3(g) → 9 HCN(g) + 12 H2(g)", "steps": [{"step": "CHCHC* → CHC* + CH*", "times": "3", "rev-vdW-DF2": [0.0, 1.27, 0.6, 2.9, 4.5], "r²SCAN+rVV10": [-0.08, 1.32, 0.2, 2.5, 4.1], "optB88-vdW": [0.05, 1.3, 0.4, 2.7, 4.3], "RPBE": [0.01, 1.29, 0.5, 2.8, 4.4], "bonds_at_the_saddle": "C–C 2.00 Å", "log10_prefactor": 14.1}, {"step": "NH3(g) → NH3*", "times": "9", "rev-vdW-DF2": [-1.3, 0.0, 5.3, 5.2, 5.2], "r²SCAN+rVV10": [-1.48, 0.0, 5.3, 5.2, 5.2], "optB88-vdW": [-1.28, 0.0, 5.3, 5.2, 5.2], "RPBE": [-0.74, 0.0, 5.3, 5.2, 5.2]}, {"step": "CHC* → CH* + C*", "times": "3", "rev-vdW-DF2": [-0.72, 0.72, 5.1, 6.4, 7.3], "r²SCAN+rVV10": [-0.79, 0.73, 5.1, 6.4, 7.3], "optB88-vdW": [-0.68, 0.74, 5.0, 6.3, 7.2], "RPBE": [-0.65, 0.76, 4.8, 6.1, 7.1], "bonds_at_the_saddle": "C–C 2.29 Å", "log10_prefactor": 12.8}, {"step": "NH3* → NH2* + H*", "times": "9", "rev-vdW-DF2": [0.3, 1.32, 0.7, 2.7, 4.2], "r²SCAN+rVV10": [0.25, 1.41, -0.3, 2.0, 3.6], "optB88-vdW": [0.33, 1.33, 0.5, 2.6, 4.1], "RPBE": [0.44, 1.38, 0.0, 2.2, 3.8], "bonds_at_the_saddle": "N–H 1.66 Å", "log10_prefactor": 14.3}, {"step": "NH2* → NH* + H*", "times": "9", "rev-vdW-DF2": [-0.21, 1.04, 3.8, 5.5, 6.6], "r²SCAN+rVV10": [-0.25, 1.05, 3.7, 5.4, 6.6], "optB88-vdW": [-0.19, 1.1, 3.2, 5.0, 6.2], "RPBE": [-0.15, 1.13, 2.9, 4.7, 6.0], "bonds_at_the_saddle": "N–H 1.36 Å", "log10_prefactor": 14.6}, {"step": "CH* → C* + H*", "times": "6", "rev-vdW-DF2": [0.47, 1.1, 2.6, 4.5, 5.8], "r²SCAN+rVV10": [0.37, 1.05, 3.2, 4.9, 6.2], "optB88-vdW": [0.5, 1.17, 1.9, 3.9, 5.3], "RPBE": [0.54, 1.17, 1.9, 3.9, 5.3], "bonds_at_the_saddle": "C–H 1.53 Å", "log10_prefactor": 14.2}, {"step": "NH* → H* + N*", "times": "9", "rev-vdW-DF2": [0.21, 1.19, 2.1, 4.1, 5.5], "r²SCAN+rVV10": [0.14, 1.21, 2.0, 4.0, 5.4], "optB88-vdW": [0.23, 1.24, 1.6, 3.7, 5.1], "RPBE": [0.23, 1.2, 2.1, 4.1, 5.5], "bonds_at_the_saddle": "N–H 1.41 Å", "log10_prefactor": 14.6}, {"step": "C* + N* → CN*", "times": "9", "rev-vdW-DF2": [0.52, 2.03, -7.8, -4.0, -1.4], "r²SCAN+rVV10": [0.6, 2.18, -9.3, -5.3, -2.5], "optB88-vdW": [0.37, 2.03, -7.7, -4.0, -1.4], "RPBE": [0.28, 1.96, -7.0, -3.4, -0.8], "bonds_at_the_saddle": "C–N 1.79 Å", "log10_prefactor": 13.8}, {"step": "CN* + H* → HCN*", "times": "9", "rev-vdW-DF2": [-0.1, 0.95, 2.7, 4.4, 5.6], "r²SCAN+rVV10": [0.01, 1.07, 1.4, 3.3, 4.7], "optB88-vdW": [-0.05, 1.04, 1.8, 3.6, 4.9], "RPBE": [-0.02, 1.02, 2.0, 3.8, 5.1], "bonds_at_the_saddle": "C–H 1.32 Å", "log10_prefactor": 12.8}, {"step": "HCN* → HCN(g)", "times": "9", "rev-vdW-DF2": [1.42, 1.42, 2.4, 5.0, 6.7], "r²SCAN+rVV10": [1.67, 1.67, -0.2, 2.8, 4.9], "optB88-vdW": [1.27, 1.27, 3.9, 6.2, 7.8], "RPBE": [0.67, 0.67, 10.3, 11.5, 12.3], "log10_prefactor": 17.4}, {"step": "2 H* → H2*", "times": "12", "values": "as above"}, {"step": "H2* → H2(g)", "times": "12", "values": "as above"}]}]}, "competing_reactions": {"fastest_steps_of_each_reactant_and_ligand": {"Ir(CH2CHCH2)3*": [{"step": "Ir(CH2CHCH2)3* → Ir(CH2CHCH2)2* + CH2CHCH2*", "values": "as above"}, {"step": "Ir(CH2CHCH2)3* → Ir(CH2CHCH2)2(CH2CCH2)* + H*", "rev-vdW-DF2": [-2.81, 0.48, 9.4, 10.1, 10.7], "r²SCAN+rVV10": [-3.15, 0.42, 10.0, 10.6, 11.1], "optB88-vdW": [-2.63, 0.5, 9.1, 9.9, 10.5], "RPBE": [-1.61, 0.49, 9.2, 10.0, 10.5], "bonds_at_the_saddle": "C–H 1.83 Å", "log10_prefactor": 14.3}, {"step": "Ir(CH2CHCH2)3* → Ir(CH2CHCH2)2(CH2CHCH)* + H*", "rev-vdW-DF2": [-2.65, 0.33, 9.6, 10.1, 10.5], "r²SCAN+rVV10": [-3.02, 0.24, 10.6, 10.9, 11.2], "optB88-vdW": [-2.44, 0.4, 8.8, 9.5, 10.0], "RPBE": [-1.4, 0.85, 4.1, 5.6, 6.6], "bonds_at_the_saddle": "C–H 1.40 Å", "log10_prefactor": 13.0}, {"step": "Ir(CH2CHCH2)3* → Ir(CH2CHCH2)3(g)", "rev-vdW-DF2": [1.47, 1.47, 2.5, 5.2, 7.1], "r²SCAN+rVV10": [1.8, 1.8, -1.0, 2.3, 4.6], "optB88-vdW": [1.54, 1.54, 1.8, 4.6, 6.6], "RPBE": [-0.05, 0.0, 13.0, 13.1, 13.1], "log10_prefactor": 18.1}], "NH3*": [{"step": "NH3* → NH3(g)", "rev-vdW-DF2": [1.3, 1.3, 2.8, 4.9, 6.5], "r²SCAN+rVV10": [1.48, 1.48, 0.9, 3.4, 5.2], "optB88-vdW": [1.28, 1.28, 3.1, 5.2, 6.7], "RPBE": [0.74, 0.74, 8.8, 9.9, 10.7], "log10_prefactor": 16.4}, {"step": "NH3* + NH* → 2 NH2*", "rev-vdW-DF2": [0.52, 1.02, 2.5, 4.2, 5.4], "r²SCAN+rVV10": [0.5, 1.08, 2.0, 3.7, 5.0], "optB88-vdW": [0.53, 1.02, 2.5, 4.2, 5.4], "RPBE": [0.59, 1.04, 2.4, 4.1, 5.3], "bonds_at_the_saddle": "N–H 1.23 Å, H–N 1.35 Å", "log10_prefactor": 13.2}, {"step": "NH3* + N* → NH2* + NH*", "rev-vdW-DF2": [0.1, 1.17, 1.1, 3.0, 4.4], "r²SCAN+rVV10": [0.11, 1.29, -0.1, 2.0, 3.5], "optB88-vdW": [0.1, 1.14, 1.4, 3.2, 4.6], "RPBE": [0.21, 1.19, 0.9, 2.8, 4.2], "bonds_at_the_saddle": "N–H 1.16 Å, N–H 1.60 Å", "log10_prefactor": 13.3}, {"step": "NH3* → NH2* + H*", "values": "as above"}], "H2*": [{"step": "H2* → H2(g)", "values": "as above"}, {"step": "H2* → 2 H*", "rev-vdW-DF2": [-0.96, 0.06, 10.7, 10.8, 10.9], "r²SCAN+rVV10": [-1.18, 0.0, 11.3, 11.3, 11.3], "optB88-vdW": [-0.88, 0.07, 10.6, 10.7, 10.8], "RPBE": [-0.77, 0.16, 9.6, 9.9, 10.1], "bonds_at_the_saddle": "H–H 0.76 Å", "log10_prefactor": 11.3}], "CH2CHCH2*": [{"step": "CH2CHCH2* → CH2CCH2* + H*", "values": "as above"}, {"step": "CH2CHCH2* → CH2CHCH* + H*", "rev-vdW-DF2": [-0.1, 0.47, 8.6, 9.2, 9.7], "r²SCAN+rVV10": [-0.18, 0.43, 9.0, 9.6, 10.0], "optB88-vdW": [-0.02, 0.59, 7.3, 8.2, 8.8], "RPBE": [-0.01, 0.57, 7.5, 8.3, 8.9], "bonds_at_the_saddle": "C–H 1.47 Å", "log10_prefactor": 13.3}]}, "the_precursor_alone": {"about": "One dose and purge of the precursor on the clean face at 400 °C, in rev-vdW-DF2's simulation.", "gases_given_off_less_taken_up_per_nm2": {"H2(g)": 6.5, "Ir(CH2CHCH2)3(g)": -1.4, "C2H2(g)": 1.1}, "left_on_each_nm2": {"CHCHC*": 2.8, "C*": 0.86, "CH*": 0.49, "C2*": 0.38, "CHC*": 0.086}, "one_of_its_routes": "Ir(CH2CHCH2)3(g) → Ir(s) + 3 CHCHC* + 9/2 H2(g)", "steps": [{"step": "Ir(CH2CHCH2)3(g) → Ir(CH2CHCH2)3*", "values": "as above"}, {"step": "Ir(CH2CHCH2)3* → Ir(CH2CHCH2)2* + CH2CHCH2*", "values": "as above"}, {"step": "Ir(CH2CHCH2)2* → Ir(CH2CHCH2)(CH2CHCH)* + H*", "values": "as above"}, {"step": "Ir(CH2CHCH2)(CH2CHCH)* → Ir(CH2CHCH2)* + CH2CHCH*", "values": "as above"}, {"step": "Ir(CH2CHCH2)* → Ir(CH2CHCH)* + H*", "values": "as above"}, {"step": "Ir(CH2CHCH)* → Ir* + CH2CHCH*", "values": "as above"}, {"step": "CH2CHCH2* → CH2CCH2* + H*", "values": "as above"}, {"step": "CH2CCH2* → CH2CCH* + H*", "values": "as above"}, {"step": "CH2CHCH* → CH2CHC* + H*", "times": "2", "values": "as above"}, {"step": "CH2CCH* → CH2C* + CH*", "values": "as above"}, {"step": "CH2CHC* → CHCHC* + H*", "times": "2", "values": "as above"}, {"step": "CH2C* → CHC* + H*", "values": "as above"}, {"step": "CHC* + CH* → CHCHC*", "values": "as above"}, {"step": "2 H* → H2*", "times": "9/2", "values": "as above"}, {"step": "H2* → H2(g)", "times": "9/2", "values": "as above"}, {"step": "Ir* → Ir(s)", "values": "as above"}]}, "by_thermodynamics": {"about": "Each reactant's most favourable overall reaction by itself or with the film, whatever its rate, among the calculated solids and this network's gases, by rev-vdW-DF2's free energy at 300 °C.", "Ir(CH2CHCH2)3": {"reaction": "Ir(CH2CHCH2)3(g) → Ir(s) + 21/4 C(s) + 15/4 CH4(g)", "electronic energy, and free energy at 200, 300 and 400 °C with each gas at 1 bar, in eV": {"rev-vdW-DF2": [-5.59, -7.32, -7.64, -7.96], "r²SCAN+rVV10": [-5.74, -7.47, -7.79, -8.11], "optB88-vdW": [-5.63, -7.36, -7.69, -8.0], "RPBE": [-5.03, -6.76, -7.09, -7.4]}, "agreement": "The functionals agree on the sign at 300 °C, where they differ by up to 0.70 eV, or 9% of its mean size."}, "NH3": {"reaction": "NH3(g) → 3/2 H2(g) + 1/2 N2(g)", "electronic energy, and free energy at 200, 300 and 400 °C with each gas at 1 bar, in eV": {"rev-vdW-DF2": [0.84, -0.01, -0.12, -0.24], "r²SCAN+rVV10": [0.99, 0.14, 0.03, -0.09], "optB88-vdW": [0.77, -0.08, -0.19, -0.31], "RPBE": [0.8, -0.05, -0.16, -0.28]}, "agreement": "The functionals disagree on the sign at 300 °C, where they differ by up to 0.22 eV, or 176% of its mean size."}, "H2": "none"}, "decomposition_in_the_gas": {"method": "Single points in Gaussian bases in our DFT code, on PBE0-D3(BJ) structures, for the single steps that a search with the learned potential OrbMol-v2 found likeliest. Saddles have transition-state theory's rates, and bonds that break without one a ceiling, from rejoining at every collision. The rates are for 10 Pa of the vapour in 100 Pa of N2, and are forward ones alone, so less is lost where the products rejoin. Surfaces, chains and routes of several steps aren't counted, and can be far faster. Against 5 measured rates of silanes' and aluminium alkyls' eliminations at high pressure, the rates were off by a mean factor of 18.1 in ωB97M-V, 19.8 in PBE0-D3(BJ) and 86.0 in r²SCAN-D4. As free-energy barriers, in ωB97M-V, 8 differences between them of over 0.2 eV (0.68 on average) were 29% off, and 100% had the right sign. So ωB97M-V missed our pass mark (tenfold, with differences under 50% off and 85% right in sign). No transition metal's rate was checked, nor the slowing at low pressure. These rates aren't in the simulation.", "Ir(CH2CHCH2)3": {"no_result": "It isn't given here."}, "NH3": {"fastest_at_400_°C": "NH3 → NH2 + H", "log10 of a ceiling on the calculated channels' forward rate per second at 200, 300 and 400 °C": {"ωB97M-V": [-38.2, -29.6, -23.6], "PBE0-D3(BJ)": [-36.8, -28.6, -22.7], "r²SCAN-D4": [-36.3, -28.1, -22.3], "ωB97M(2)": [-38.4, -29.8, -23.8], "CCSD(T)": [-37.9, -29.4, -23.5]}}, "H2": {"fastest_at_400_°C": "H2 → 2 H", "log10 of a ceiling on the calculated channels' forward rate per second at 200, 300 and 400 °C": {"ωB97M-V": [-39.8, -31.6, -25.8], "PBE0-D3(BJ)": [-38.0, -30.1, -24.5], "r²SCAN-D4": [-39.4, -31.3, -25.6], "ωB97M(2)": [-39.8, -31.6, -25.8], "CCSD(T)": [-40.2, -31.9, -26.1]}}}}, "simulated_growth": {"about": "Simulated every 25 °C. Growth is the metal's atoms a nm² in the last cycle, and counts from 0.15. It's unlimited, as in chemical vapour deposition, if it's over 30 or if a dose of the precursor by itself still deposits over a quarter as much after 200 to 1,900 s of it, on the shared steps, which lack any traps or routes that this cycle's add. That deposit may then still be changing, by tenfold or more. What one reactant deposits otherwise is named at about that share, and etching is a net loss of the metal. Such rates assume an endless supply of gas. Self-limited growth needn't be saturated, since the cycle may clear the residues that stop a reactant by itself. A window is where growth is self-limited, the metal's share of the deposit is within 9 at.% of the film's, the precursor doesn't go on depositing with its residues, and no foreign solid is named. One is named only if it's favoured at the end of every dose (in unlimited growth, of the precursor's), among the elements and the incomplete set of compounds, nearly all binary, that were calculated. The face also has to hold over one atom a nm² of each of its foreign elements, even if only in whole ligands, so a solid may be favoured within a window too. Of several, the one that gains most for each of its atoms is named, though another may be more stable. Wherever growth passed those tests as self-limited, up to five cycles were also run with the precursor's dose 100 times as long, and likewise with that of any co-reactant with Al or Zn. The precursor's part of a deposit is its metal, and that co-reactant's is all the rest. Unless that part was then under 4.5 atoms a nm², or under 7.5 times the usual growth, whole runs followed with the dose 10 and 100 times as long, and one that swings gives its mean. A rise from one length to the next is steep if each usual dose's length adds over 0.15 atoms a nm², and over a quarter of the usual growth. Growth doesn't count as self-limited where that part passes 45 atoms a nm² (80 for the precursor on a metal, with a co-reactant of Si or B, or with one of Al or Zn where the precursor alone deposits under 0.15) with or after a steep rise, even if it then levels off. Where the hundredfold dose gave under 45, but over 13.5 and over 22.5 times the usual growth, a dose 1,000 times as long was run too, which counts only if its own rise is steep. All those runs start from the clean face, which a longer dose can poison sooner, so a rise can be missed. The amounts are given up to 400 °C, and not for the further runs. All four functionals put every checked deposition from a halide, a carbonyl or RuO4 too far uphill, by about half of its enthalpy's mean size, so a lack of growth, or etching, may be false even where they agree.", "doubt": "As the precursor lands, a ligand already lets go of much of its hold on the metal, so its binding includes that, and its first barriers aren't those of the whole molecule. Whether a search finds such a form is partly chance, and can make similar precursors' binding differ by over 2 eV. The precursor's carbon has no sink in the model's main runs, so any that stays shuts the face, and limits the growth by assumption. A lack of deposition by the precursor alone, or a window's upper end, is therefore no sign that it's stable. In the other limit, if its carbon can also become graphite with no barrier, which may be too easy, the precursor alone first goes on depositing at 200 °C in rev-vdW-DF2. Only bare C atoms and chains become graphite, so any other fragments can jam the face, and delay that by over 100 K. Whether rev-vdW-DF2 has a window rests on which adsorbates are assumed to crowd each other.", "rev-vdW-DF2": {"°C": [100, 150, 200, 250, 300, 350, 400], "Ir in a cycle": [0.38, 0.51, 0.82, 0.9, 1.0, 1.3, 1.4], "Ir from the precursor alone, with no sink for its carbon": [0, 0, 0.0084, 0.017, 0.035, 0.084, 0.23], "Ir from the precursor alone, if its residues can form solids, and its carbon graphite, with no barrier": [0, 0, 2.0, 4.4, 37, 570, 6700], "atoms a nm² in a cycle with longer doses of Ir(CH2CHCH2)3": {"375 °C": {"times as long": [1, 10, 100], "Ir": [1.4, 2.4, 13]}, "400 °C": {"times as long": [1, 10, 100], "Ir": [1.4, 3.1, 20]}}, "C left in broken ligands by its first dose": [9.0, 12, 12, 12, 12, 11, 10], "at_50_°C_where_the_cycles_give_no_growth": {"left_on_each_nm2": {"NH3*": 8.0, "H*": 3.1, "Ir(CH2CHCH2)(CH2CCH2)*": 1.9, "Ir(CH2CHCH2)*": 0.36}, "most_limiting_step": "Ir(CH2CHCH2)* → Ir* + CH2CHCH2*, in the dose and purge of NH3. Its barrier on the bare face is 1.07 eV. Made ten times faster both ways, it raises the growth a few cycles later from 0.0024 to 0.018, the most of 12 tried that pile up no residue. Over the last 20 of 200 more cycles the mean growth is 0.043 with that haste, and 0.0027 without. It makes a bare adatom, which real growth may not need."}}, "r²SCAN+rVV10": {"outcomes": {"50 to 75 °C": "no growth of Ir", "100 to 300 °C": "self-limited growth", "325 to 650 °C": "unlimited growth, with solid C favoured"}, "°C": [100, 150, 200, 250, 300, 350, 400], "Ir in a cycle": [0.49, 1.3, 1.3, 1.4, 1.7, 2.0, 2.3], "Ir from the precursor alone, with no sink for its carbon": [0.028, 0, 0, 0.026, 0.2, 0.69, 1.1], "Ir from the precursor alone, if its residues can form solids, and its carbon graphite, with no barrier": [0.028, 0, 0, 1.7, 4.9, 49, 570], "atoms a nm² in a cycle with longer doses of Ir(CH2CHCH2)3": {"300 °C": {"times as long": [1, 10, 100], "Ir": [1.7, 3.4, 20]}}, "C left in broken ligands by its first dose": [8.7, 12, 13, 12, 12, 12, 12], "at_75_°C_where_the_cycles_give_no_growth": {"left_on_each_nm2": {"NH3*": 8.6, "H*": 7.4, "Ir(CH2CHCH2)(CH2CCH2)*": 1.7, "CH3C*": 0.63}, "most_limiting_step": "Ir(CH2CHCH2)* → Ir* + CH2CHCH2*, in the dose and purge of NH3. Its barrier on the bare face is 1.11 eV. Made ten times faster both ways, it raises the growth a few cycles later from 0.0085 to 0.023, the most of 12 tried that pile up no residue. Over the last 20 of 200 more cycles the mean growth is 0.022 with that haste, and 0.0085 without. It makes a bare adatom, which real growth may not need."}}, "optB88-vdW": {"outcomes": {"50 °C": "no growth of Ir", "75 °C": "no growth of Ir, with solid C favoured", "100 to 325 °C": "self-limited growth, with solid C favoured", "350 to 375 °C": "self-limited growth", "400 to 650 °C": "unlimited growth, with solid C favoured"}, "°C": [100, 150, 200, 250, 300, 350, 400], "Ir in a cycle": [0.28, 0.26, 0.65, 0.91, 1.0, 1.4, 1.6], "Ir from the precursor alone, with no sink for its carbon": [0, 0, 0, 0.0094, 0.035, 0.14, 0.59], "Ir from the precursor alone, if its residues can form solids, and its carbon graphite, with no barrier": [0, 0.0062, 0.85, 4.1, 30, 450, 5000], "atoms a nm² in a cycle with longer doses of Ir(CH2CHCH2)3": {"350 °C": {"times as long": [1, 10, 100], "Ir": [1.4, 2.4, 13]}, "375 °C": {"times as long": [1, 10, 100], "Ir": [1.5, 3.5, 24]}}, "still_changing_in_the_last_cycle": "75 °C", "earlier_cycles_that_did_grow_where_the_last_doesn't,_if_ten_or_more": {"75 °C": 66}, "C left in broken ligands by its first dose": [8.8, 12, 12, 12, 12, 11, 9.3], "at_75_°C_where_the_cycles_give_no_growth": {"left_on_each_nm2": {"CH3C*": 3.7, "NH3*": 1.3, "CHCHC*": 0.65, "Ir(CH2CHCH2)*": 0.64}, "most_limiting_step": "None was confirmed. Making Ir(CH2CHCH2)* → Ir(CH2CCH2)* + H* ten times faster both ways raises the growth a few cycles later from 0.13 to 0.23, the most of 19 tried that pile up no residue, but that gain fades. Over the last 20 of 200 more cycles the mean growth is 0.11 with that haste, and 0.087 without. No other step was followed so long."}}, "RPBE": {"outcomes": {"50 to 650 °C": "no growth of Ir"}, "°C": [100, 150, 200, 250, 300, 350, 400], "Ir in a cycle": [0, 0, 0, 0, 0, 0, 0], "Ir from the precursor alone, with no sink for its carbon": [0, 0, 0, 0, 0, 0, 0], "Ir from the precursor alone, if its residues can form solids, and its carbon graphite, with no barrier": [0, 0, 0, 0, 0, 0, 0], "C left in broken ligands by its first dose": [0, 0, 0, 0, 0, 0.0058, 0.012], "at_400_°C_where_the_cycles_give_no_growth": {"left_on_each_nm2": {"C*": 0.053}, "most_limiting_step": "Ir(CH2CHCH2)3* → Ir(CH2CHCH2)2(CH2CCH2)* + H*, in the dose and purge of Ir(CH2CHCH2)3. Its barrier on the bare face is 0.49 eV. Made ten times faster both ways, it raises the growth a few cycles later from 0.0013 to 0.011, the most of 29 tried that pile up no residue. Over the last 20 of 200 more cycles the mean growth is 0.011 with that haste, and 0.0013 without."}}, "rev-vdW-DF2, if every adsorbate crowds every other": {"50 °C": "no growth of Ir", "75 to 125 °C": "no growth of Ir, with solid C favoured", "150 to 375 °C": "self-limited growth, with solid C favoured", "400 to 650 °C": "unlimited growth, with solid C favoured"}}, "one_simulated_cycle": {"about": "Cycle 3 of rev-vdW-DF2's simulation at 375 °C, on each nm². Only the largest amounts are given.", "doses": [{"dose": "Ir(CH2CHCH2)3", "gases_given_off_less_taken_up": {"H2(g)": 6.2, "Ir(CH2CHCH2)3(g)": -1.4, "C2H2(g)": 0.62}, "left_after_its_purge": {"CHCHC*": 3.2, "CH*": 0.5, "C*": 0.44, "C2*": 0.18, "CHC*": 0.063}}, {"dose": "NH3", "gases_given_off_less_taken_up": {"H2(g)": 36, "NH3(g)": -25, "HCN(g)": 11, "N2(g)": 4.7, "C2H2(g)": 0.018}, "left_after_its_purge": {"N*": 4.8}}, {"dose": "H2", "gases_given_off_less_taken_up": {"H2(g)": -7.2, "NH3(g)": 4.8}, "left_after_its_purge": {}}]}, "simulated_window_up_to_400_°C": {"rev-vdW-DF2": "325 to 400 °C", "r²SCAN+rVV10": "100 to 300 °C", "optB88-vdW": "350 to 375 °C", "RPBE": "none", "agreement": "The functionals disagree on whether there is one.", "rev-vdW-DF2, if every adsorbate crowds every other": "none", "what the precursor's own deposition leaves of each window if its carbon can also become graphite with no barrier": {"rev-vdW-DF2": "none", "r²SCAN+rVV10": "100 to 225 °C", "optB88-vdW": "none"}, "caveat": "Within rev-vdW-DF2's window, a long dose of the precursor by itself favours solid C. It might go on decomposing on that solid, which the model can't show, so a real window may end far lower.", "solids_within_a_cycle": "At 375 °C rev-vdW-DF2 favours solid C after Ir(CH2CHCH2)3, by 1.14 eV an atom. The model keeps such atoms on top, for another dose to remove, so a real film may be less pure, or that solid.", "self-limited growth, without the window's other conditions": {"rev-vdW-DF2": "75 to 400 °C", "r²SCAN+rVV10": "100 to 300 °C", "optB88-vdW": "100 to 375 °C", "RPBE": "none"}}}